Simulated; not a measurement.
{"material": "amorphous SiO₂/largely crystalline HfO₂ with an oxide layer of Ge", "family": "dipole layers between amorphous silica and largely crystalline hafnia", "design": {"dopant": "Ge", "codopant": null, "share": 50}, "added_cations_1e14_per_cm2": {"Ge": 7.26}, "method": "Learned potentials made this structure. NEP89 quenched the two films, and PET-MAD relaxed them, and then, with every mass set to 25 u, melted the middle of the stack at 5000 K, held it at 3200 K for 4.5 ps, cooled it to 1400 K in 9 ps and then to 100 K, and relaxed it. r²SCAN at 500 eV (PAW, Γ point, dipole correction) then relaxed it for up to 12 steps, towards 0.12 eV/Å. Atoms tagged 0 stayed where the potentials put them, and those tagged 2 moved as one body. The undoped stacks' and crystalline oxides' values were calculated beforehand in the DFT code, with the same PAW files. A threshold shift is the vacuum step of a blank, which is the same stack with a layer of HfO₂, less this stack's.", "check_against_measurements": "This method missed its check: for six elements, differences between mean shifts were 0.32 V off, where 0.25 was allowed and predicting no change gives 0.44. That supports a large change's direction, and not its size. The other quantities are unchecked. No measured shift was compared for Ge.", "limits": "There is no silicon channel, gate metal or fixed charge, and the layer was put at the interface by hand. The potentials have no explicit long-range electrostatics. PET-MAD's energies favour large dipoles more than r²SCAN's do, so it probably exaggerates differences between layers. The slab's free faces can set its gap. The melt's height is fixed by an assumed volume for each oxide, which the added thickness mostly repeats.", "note": "This is one small glass. Its step scatters from glass to glass by 0.6 to 1.2 V, depending on the layer, so only the mean of many is a prediction. A state's shares are as the DFT code divides it among the atoms, and another division would give other shares.", "zero_of_the_shifts": "The blank only adds HfO₂ to HfO₂, which should shift nothing, yet its vacuum step lies 0.26 ± 0.05 V from that of the stack with no layer, for an unknown cause. So the zero of these shifts is unsure by about that much, and those from the blank were mostly more negative than the measured ones.", "threshold_shift_of_all_cells_V": {"mean": 0.011, "standard_error": 0.078, "cells": 122, "mean_from_the_stack_with_no_layer": 0.277}, "r2SCAN": {"vacuum_step_hafnia_less_silica_eV": -1.492, "slab_gap_eV": 4.041, "highest_filled_state_shares": {"Si": 0.0, "O": 0.94, "Hf": 0.05, "Ge": 0.0}, "lowest_empty_state_shares": {"Si": 0.01, "O": 0.57, "Hf": 0.14, "Ge": 0.27}, "threshold_shift_V": -0.601, "largest_force_left_eV_per_angstrom": 0.108, "dopants": {"Ge": {"effective_coordination_number": 4.17, "oxygen_bond_angstrom": 1.773, "share_of_its_oxygens_on_Si": 0.1, "share_of_its_oxygens_on_Hf": 0.72}}, "Si_O_Si_bridges": 46, "oxygens_on_one_Si": 4, "O_O_bonds": 0}, "structure_from_the_learned_potentials": {"cell_angstrom": [10.5, 10.5, 29.0], "elements": "Si O Si Si Si O O O O Si O O Si O O O O O Si O O Si O O Si Si O Si O Si O O O O Si O O Si O Si O O O Si Si O Si Si Si O Si O O O Si O O O O O O O O Si O O O O O Si O O O Hf Hf Hf Hf Hf Hf O Hf O Hf O O O O O Hf Hf O O O O Hf O O O Hf O O O O O Hf O O O O Hf Hf Hf Hf O O O O O O O O Hf O Hf O O O Hf O O O O Hf O O O O Hf O Hf O O Hf O Ge O Ge O O O Ge Ge O Ge O O O Ge Ge O Ge O O O O O O O", "tags": "111101100011101111100011001001100010010001111001001111000110010000110111121221211111212122211222211112121211212212112211112112211122112222221222111111111111111111111111", "positions_angstrom": [[8.964, 8.561, 11.859], [9.236, 10.131, 11.891], [6.148, 7.701, 11.662], [2.287, 7.254, 9.428], [8.864, 7.868, 6.291], [10.2, 1.988, 11.732], [1.624, 5.98, 10.204], [5.533, 2.681, 6.628], [7.373, 4.471, 5.988], [2.384, 2.802, 8.844], [2.599, 9.824, 12.736], [9.269, 3.938, 10.274], [5.115, 4.897, 11.588], [10.433, 10.126, 8.519], [4.166, 10.109, 10.39], [8.726, 1.145, 9.741], [9.066, 8.057, 10.308], [3.323, 1.832, 9.675], [7.891, 7.458, 9.346], [9.747, 3.645, 5.34], [7.304, 3.575, 8.432], [9.928, 2.061, 5.72], [5.926, 6.173, 12.12], [10.096, 7.927, 12.798], [4.35, 5.27, 8.748], [6.373, 3.944, 7.139], [2.466, 8.303, 10.638], [0.784, 9.171, 7.507], [3.167, 4.187, 8.629], [1.986, 5.391, 11.689], [0.939, 4.195, 11.926], [6.188, 0.344, 5.61], [8.029, 0.079, 7.455], [1.421, 7.861, 8.193], [0.113, 3.29, 10.893], [2.064, 2.247, 7.381], [4.922, 0.519, 7.962], [6.076, 2.023, 11.863], [10.311, 8.581, 6.37], [8.949, 4.845, 6.121], [3.718, 6.763, 8.828], [1.741, 6.446, 12.86], [7.471, 8.247, 12.427], [8.517, 4.51, 8.981], [4.602, 0.876, 9.527], [1.906, 10.106, 6.824], [2.13, 1.106, 6.247], [8.915, 1.094, 11.357], [5.07, 1.144, 6.462], [5.334, 5.141, 7.48], [3.491, 9.188, 11.512], [4.772, 8.416, 12.131], [5.809, 1.603, 10.314], [7.865, 5.872, 9.5], [7.746, 10.481, 5.849], [3.649, 1.097, 5.664], [9.071, 6.394, 5.616], [5.272, 4.896, 9.993], [5.831, 3.591, 12.164], [9.815, 1.931, 7.349], [0.899, 1.515, 5.249], [5.127, 1.281, 12.932], [9.45, 4.824, 7.678], [9.256, 0.728, 8.288], [8.181, 7.773, 7.776], [7.981, 8.925, 5.41], [3.516, 4.913, 11.856], [7.625, 1.67, 12.122], [8.751, 1.072, 5.132], [0.585, 7.089, 13.756], [6.476, 7.921, 10.051], [1.004, 2.949, 9.61], [8.771, 0.788, 20.273], [7.072, 9.156, 23.439], [3.617, 4.506, 16.506], [8.822, 6.572, 22.34], [5.319, 1.32, 22.337], [3.623, 4.954, 19.779], [5.32, 6.57, 22.341], [7.345, 6.047, 14.993], [6.926, 5.236, 19.642], [1.868, 4.1, 15.784], [7.039, 10.033, 19.859], [1.441, 8.026, 14.789], [1.818, 10.451, 23.808], [8.824, 10.288, 15.81], [0.075, 5.164, 21.861], [1.77, 1.104, 19.907], [0.071, 9.159, 23.44], [1.82, 6.57, 22.344], [0.067, 10.413, 21.855], [0.416, 3.516, 18.28], [8.829, 6.285, 20.259], [3.568, 10.408, 21.853], [0.071, 3.907, 23.441], [7.072, 2.433, 22.049], [1.818, 2.757, 23.865], [1.837, 3.793, 20.155], [4.353, 1.346, 14.719], [5.341, 9.032, 20.046], [8.633, 3.93, 19.317], [8.822, 8.008, 23.867], [8.877, 8.874, 19.39], [5.32, 10.449, 23.81], [4.849, 9.35, 16.853], [0.072, 7.689, 22.049], [6.742, 9.847, 17.815], [3.581, 9.945, 15.293], [8.818, 10.45, 23.814], [3.665, 10.002, 19.728], [8.822, 1.321, 22.339], [3.571, 9.156, 23.438], [10.477, 4.906, 19.793], [1.82, 8.01, 23.868], [3.453, 3.28, 18.376], [7.261, 1.966, 17.361], [7.072, 10.406, 21.854], [3.57, 7.683, 22.052], [5.208, 6.219, 20.246], [3.453, 8.644, 18.102], [5.599, 1.114, 20.058], [5.326, 2.316, 18.303], [0.07, 2.441, 22.047], [10.47, 10.254, 19.656], [5.96, 0.225, 15.551], [7.071, 7.683, 22.05], [8.817, 5.199, 23.811], [1.82, 7.558, 18.586], [4.567, 5.506, 15.152], [7.288, 6.691, 18.315], [5.32, 2.757, 23.864], [3.567, 5.156, 21.858], [9.137, 2.988, 17.471], [5.745, 4.859, 17.458], [7.068, 5.157, 21.856], [3.57, 2.434, 22.05], [5.318, 5.198, 23.814], [3.569, 3.905, 23.441], [8.822, 2.758, 23.867], [1.818, 1.322, 22.336], [10.124, 2.329, 15.781], [5.321, 8.008, 23.864], [7.071, 3.905, 23.439], [1.82, 5.2, 23.82], [1.362, 2.429, 15.647], [0.823, 0.088, 15.093], [10.425, 10.45, 16.607], [9.091, 7.628, 16.674], [0.024, 6.493, 18.462], [5.566, 7.684, 16.348], [8.891, 7.338, 18.463], [1.825, 2.517, 18.77], [0.581, 9.236, 17.757], [5.982, 6.019, 16.084], [5.477, 3.732, 19.733], [4.26, 0.564, 18.053], [10.211, 6.022, 14.574], [8.923, 6.158, 15.733], [7.391, 0.373, 16.533], [4.664, 2.682, 16.173], [2.092, 9.594, 14.404], [1.908, 6.337, 20.228], [8.901, 4.717, 16.684], [2.49, 1.891, 14.4], [1.833, 1.578, 17.181], [9.883, 0.926, 18.017], [3.024, 5.88, 17.988], [1.77, 9.031, 19.997]]}, "structure_after_r2SCAN": {"cell_angstrom": [10.5, 10.5, 29.0], "elements": "Si O Si Si Si O O O O Si O O Si O O O O O Si O O Si O O Si Si O Si O Si O O O O Si O O Si O Si O O O Si Si O Si Si Si O Si O O O Si O O O O O O O O Si O O O O O Si O O O Hf Hf Hf Hf Hf Hf O Hf O Hf O O O O O Hf Hf O O O O Hf O O O Hf O O O O O Hf O O O O Hf Hf Hf Hf O O O O O O O O Hf O Hf O O O Hf O O O O Hf O O O O Hf O Hf O O Hf O Ge O Ge O O O Ge Ge O Ge O O O Ge Ge O Ge O O O O O O O", "tags": "111101100011101111100011001001100010010001111001001111000110010000110111121221211111212122211222211112121211212212112211112112211122112222221222111111111111111111111111", "positions_angstrom": [[8.973, 8.593, 11.849], [9.257, 10.16, 11.878], [6.164, 7.718, 11.658], [2.302, 7.278, 9.417], [8.864, 7.868, 6.291], [10.22, 2.021, 11.746], [1.644, 6.015, 10.199], [5.533, 2.681, 6.628], [7.373, 4.471, 5.988], [2.384, 2.802, 8.844], [2.632, 9.873, 12.655], [9.275, 3.947, 10.269], [5.129, 4.919, 11.59], [10.433, 10.126, 8.519], [4.31, 10.125, 10.396], [8.746, 1.165, 9.738], [9.067, 8.07, 10.306], [3.298, 1.793, 9.667], [7.895, 7.464, 9.344], [9.747, 3.645, 5.34], [7.304, 3.575, 8.432], [9.928, 2.061, 5.72], [5.96, 6.187, 12.107], [10.113, 7.962, 12.78], [4.35, 5.27, 8.748], [6.373, 3.944, 7.139], [2.51, 8.377, 10.569], [0.784, 9.171, 7.507], [3.167, 4.187, 8.629], [2.012, 5.421, 11.677], [0.926, 4.261, 11.924], [6.188, 0.344, 5.61], [8.029, 0.079, 7.455], [1.421, 7.861, 8.193], [0.123, 3.323, 10.9], [2.064, 2.247, 7.381], [4.922, 0.519, 7.962], [6.104, 2.067, 11.798], [10.311, 8.581, 6.37], [8.949, 4.845, 6.121], [3.718, 6.763, 8.828], [1.81, 6.54, 12.793], [7.477, 8.296, 12.417], [8.515, 4.517, 8.978], [4.628, 0.908, 9.514], [1.906, 10.106, 6.824], [2.13, 1.106, 6.247], [8.945, 1.125, 11.35], [5.07, 1.144, 6.462], [5.334, 5.141, 7.48], [3.547, 9.218, 11.467], [4.773, 8.401, 12.131], [5.822, 1.717, 10.237], [7.869, 5.878, 9.506], [7.746, 10.481, 5.849], [3.649, 1.097, 5.664], [9.071, 6.394, 5.616], [5.27, 4.906, 9.995], [5.852, 3.617, 12.169], [9.815, 1.931, 7.349], [0.899, 1.515, 5.249], [5.143, 1.261, 12.801], [9.45, 4.824, 7.678], [9.256, 0.728, 8.288], [8.181, 7.773, 7.776], [7.981, 8.925, 5.41], [3.528, 4.907, 11.859], [7.643, 1.707, 12.084], [8.751, 1.072, 5.132], [0.641, 7.136, 13.702], [6.482, 7.934, 10.046], [1.019, 2.967, 9.629], [8.882, 0.789, 20.105], [7.18, 9.15, 23.272], [3.716, 4.512, 16.352], [8.93, 6.566, 22.173], [5.428, 1.314, 22.17], [3.735, 4.956, 19.613], [5.428, 6.563, 22.174], [7.444, 6.061, 14.864], [7.021, 5.22, 19.463], [1.976, 4.115, 15.617], [7.139, 10.031, 19.696], [1.487, 8.079, 14.737], [1.927, 10.445, 23.642], [8.884, 10.287, 15.623], [0.183, 5.157, 21.694], [1.868, 1.105, 19.735], [0.18, 9.152, 23.273], [1.928, 6.564, 22.178], [0.176, 10.406, 21.689], [0.502, 3.506, 18.136], [8.935, 6.288, 20.082], [3.677, 10.402, 21.686], [0.18, 3.9, 23.275], [7.18, 2.427, 21.883], [1.927, 2.751, 23.698], [1.947, 3.788, 19.996], [4.411, 1.351, 14.599], [5.441, 9.035, 19.87], [8.731, 3.914, 19.167], [8.93, 8.001, 23.7], [8.984, 8.871, 19.24], [5.428, 10.442, 23.643], [4.945, 9.348, 16.718], [0.18, 7.683, 21.883], [6.843, 9.861, 17.651], [3.649, 9.953, 15.19], [8.927, 10.443, 23.647], [3.754, 9.993, 19.573], [8.93, 1.315, 22.172], [3.68, 9.15, 23.271], [10.59, 4.899, 19.629], [1.929, 8.004, 23.701], [3.568, 3.29, 18.23], [7.346, 1.973, 17.182], [7.181, 10.4, 21.687], [3.678, 7.676, 21.885], [5.319, 6.214, 20.078], [3.546, 8.643, 17.956], [5.71, 1.11, 19.902], [5.427, 2.314, 18.15], [0.179, 2.434, 21.88], [10.574, 10.258, 19.498], [6.032, 0.227, 15.386], [7.18, 7.677, 21.884], [8.926, 5.192, 23.644], [1.922, 7.554, 18.431], [4.695, 5.492, 15.004], [7.398, 6.673, 18.13], [5.429, 2.75, 23.697], [3.675, 5.15, 21.691], [9.222, 2.992, 17.312], [5.849, 4.85, 17.337], [7.177, 5.151, 21.689], [3.678, 2.427, 21.883], [5.427, 5.192, 23.647], [3.678, 3.899, 23.274], [8.931, 2.751, 23.7], [1.926, 1.316, 22.169], [10.193, 2.404, 15.615], [5.429, 8.002, 23.698], [7.179, 3.898, 23.272], [1.929, 5.194, 23.654], [1.427, 2.454, 15.496], [0.884, 0.129, 14.984], [10.461, 10.377, 16.459], [9.197, 7.654, 16.536], [0.134, 6.48, 18.292], [5.64, 7.677, 16.208], [8.999, 7.33, 18.321], [1.935, 2.526, 18.603], [0.68, 9.221, 17.609], [6.088, 6.018, 15.965], [5.581, 3.717, 19.588], [4.35, 0.57, 17.907], [10.319, 6.013, 14.489], [9.012, 6.173, 15.618], [7.462, 0.384, 16.355], [4.749, 2.687, 16.025], [2.153, 9.634, 14.316], [2.012, 6.332, 20.065], [8.979, 4.746, 16.585], [2.553, 1.887, 14.262], [1.937, 1.619, 17.02], [9.962, 0.909, 17.829], [3.127, 5.884, 17.829], [1.861, 9.02, 19.853]]}, "run_times": ["melt and quench of 2 cells with the learned potential PET-MAD, 64 runs (168 atoms): 2,081 to 5,471 s each on 4 vCPUs (AMD EPYC, Intel Xeon).", "r²SCAN relaxation, 127 runs (168 atoms): 105 to 749 s each on 16 vCPUs (AMD EPYC, Intel Xeon).", "HSE06 single point, 4 runs (168 atoms): 431 to 1,491 s each on 16 vCPUs (AMD EPYC, Intel Xeon)."]}